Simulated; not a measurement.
{"material": "AlN with Mg on 8.33% of the cation sites and Hf on 8.33% of the cation sites, as a (0001) film at +3% biaxial strain", "series": ["AlN with 4 Mg on cation sites and 4 X on cation sites, in a cell of 48 formula units, as a film at +3% strain: the element X changes", "AlN with 4 Mg on cation sites and 4 Hf on cation sites, in a cell of 48 formula units, as a film: the strain changes", "AlN with 4 X on cation sites and 4 Hf on cation sites, in a cell of 48 formula units, as a film at +3% strain: the element X changes", "AlN with n Mg on cation sites and n Hf on cation sites, in a cell of 48 formula units, as a film at +3% strain: the number n changes"], "method": "Plane-wave PAW DFT in our DFT code, with static nuclei, in a neutral periodic cell of 48 formula units, Al40Mg4Hf4N48. Structures were searched with the learned potential PET-MAD, which also proposed the steps, and relaxed on r²SCAN+rVV10's forces at the k-point (¼, ¼, ¼). Values in r²SCAN, PBEsol and LDA are each relaxed again in that functional, on its own lattice, and HSE06's are single points on the r²SCAN+rVV10 structures. Energies, gaps and charges are taken on four k-points that include Γ, after a search for lower electronic states, which also tries spin in the main method, and in the others if the gap is narrow. A gap is between the last filled and the first empty level there, a defect's included. The smooth cutoff is centred at 570 eV, or 510 eV in HSE06. The film is a bulk cell with no surfaces, whose plane is held at this strain from the same composition's stress-free wurtzite phase (positive is tensile). Its height is free. The cations are in one fixed quasi-random arrangement. Coordinations are Hoppe's effective ones, with their weighted bond lengths. The layered structure is the wurtzite's own cell, relaxed with each column's mean buckling held at zero, so it needn't be a minimum. Two cells' levels are lined up by the mean electrostatic potential at their N atoms. There is no vibrational, surface or interface energy.", "known_errors": ["The checks against measurements give mean differences, for r²SCAN+rVV10 unless another method is named. Our marks were set beforehand. A value's is in brackets, and changes between compositions or stresses have to be within 50% of their size, with 80% going the right way.", "The lattice constant a, against AlScN and GaScN films: 0.8% off on 13 values (mark 1%); the changes are 31% off; 9 of 9 go the right way. This met our marks.", "The ratio c/a, against AlScN, AlBN, GaScN and ZnMgO films: 0.9% off on 20 values (mark 1.5%); the changes are 33% off; 12 of 12 go the right way. This met our marks.", "The HSE06 gap, against AlScN, AlBN, AlYN and ZnMgO films: 12% off on 13 values (mark 10%); the changes are 39% off; 7 of 8 go the right way. This missed our marks.", "The dopant's share past which rock salt is lower than wurtzite, against where it first appears in films: 33% off on 4 values (mark 25%). This missed our marks. It's 49% against 35 to 40% in AlScN, 37% against 58% in ZnMgO, and 19% against 30% in AlCrN.", "Other dopants weren't checked, nor the effects of vacancies or strain.", "VASP's r²SCAN+rVV10 differs by 1% on 7 energies (of 339 meV per formula unit on average).", "In undoped crystals, on 33 energies (of 350 meV per formula unit on average), the differences from the RPA are 3% for r²SCAN+rVV10, 5% for r²SCAN, 9% for PBEsol, 6% for LDA and 4% for HSE06.", "A doped cell's stress-free phases are searched twice, the second time harder. So a lower form may remain.", "Another quasi-random arrangement of the dopants changed 36 energies between phases by 5% on average, and 27 meV per formula unit at most."], "energy_over_the_wurtzite_phase_meV_per_formula_unit": {"layered hexagonal (held flat)": {"r²SCAN+rVV10": 132.4, "r²SCAN": 141.1, "PBEsol": 105.8, "LDA": 101.9, "HSE06": 134.7, "methods_agree_on_the_sign": "yes"}}, "lowest_of_these": {"r²SCAN+rVV10": "wurtzite", "r²SCAN": "wurtzite", "PBEsol": "wurtzite", "LDA": "wurtzite", "HSE06": "wurtzite"}, "changes": {"from": "AlN with Mg on 8.33% of the cation sites and Hf on 8.33% of the cation sites, as a (0001) film at 0% biaxial strain", "the layered hexagonal (held flat) phase's energy over the wurtzite phase's, in meV per formula unit": {"r²SCAN+rVV10": -190.5, "r²SCAN": -187.8, "PBEsol": -183.1, "LDA": -190.4, "HSE06": -187.2, "methods_agree_on_the_sign": "yes"}, "the wurtzite phase's gap, in eV": {"r²SCAN+rVV10": -0.11, "r²SCAN": -0.1, "PBEsol": -0.11, "LDA": -0.12, "HSE06": -0.12, "methods_agree_on_the_sign": "yes"}, "the wurtzite phase's last filled and first empty levels, in eV": {"HSE06": [0.28, 0.16]}}, "phases": {"wurtzite": {"search": "PET-MAD relaxed 17 starts, of which 17 kept this phase, and r²SCAN+rVV10 refined 1.", "r²SCAN+rVV10": {"a_A": 3.266, "c_A": 4.869, "c_over_a": 1.491, "mean_u": 0.3983, "least_and_most_buckling_of_a_column_A": [0.26, 0.56], "volume_per_cation_site_A3": 22.49, "by_element": {"Al": {"coordination": 3.9, "bond_A": 1.921, "bader_charge_e": 2.49}, "Mg": {"coordination": 4.0, "bond_A": 2.089, "bader_charge_e": 1.7}, "Hf": {"coordination": 4.1, "bond_A": 2.066, "bader_charge_e": 2.35}, "N": {"coordination": 3.9, "bond_A": 1.94, "bader_charge_e": -2.42}}, "mean_stress_in_the_plane_GPa": 10.7}, "r²SCAN": {"a_A": 3.27, "c_A": 4.882}, "PBEsol": {"a_A": 3.275, "c_A": 4.861}, "LDA": {"a_A": 3.249, "c_A": 4.817}, "gap_eV": {"r²SCAN+rVV10": 3.05, "r²SCAN": 3.08, "PBEsol": 2.6, "LDA": 2.58, "HSE06": 3.83}}, "layered hexagonal (held flat)": {"r²SCAN+rVV10": {"a_A": 3.266, "c_A": 4.324, "c_over_a": 1.324, "mean_u": 0.5, "least_and_most_buckling_of_a_column_A": [0.0, 0.0], "volume_per_cation_site_A3": 19.98, "by_element": {"Al": {"coordination": 4.1, "bond_A": 1.907, "bader_charge_e": 2.52}, "Mg": {"coordination": 4.6, "bond_A": 2.047, "bader_charge_e": 1.7}, "Hf": {"coordination": 4.6, "bond_A": 2.049, "bader_charge_e": 2.34}, "N": {"coordination": 4.1, "bond_A": 1.926, "bader_charge_e": -2.44}}, "mean_stress_in_the_plane_GPa": -11.4}, "r²SCAN": {"a_A": 3.27, "c_A": 4.335}, "PBEsol": {"a_A": 3.275, "c_A": 4.324}, "LDA": {"a_A": 3.249, "c_A": 4.281}, "gap_eV": {"r²SCAN+rVV10": 2.43, "r²SCAN": 2.46, "PBEsol": 2.01, "LDA": 1.96, "HSE06": 3.2}, "last_filled_and_first_empty_levels'_shifts_from_the_wurtzite_phase_eV": {"HSE06": [0.79, 0.16]}}}, "r²SCAN+rVV10_structure_of_the_wurtzite_phase": {"cell_A": [[9.799, 0.0, 0.0], [0.0, 11.315, 0.0], [0.0, 0.0, 9.738]], "fractional_positions": {"Al": "0.0003 0.9995 0.9997; 0.1656 0.2463 0.9987; 0.0017 0.1616 0.2520; 0.1630 0.4078 0.2489; 0.9984 0.9987 0.5033; 0.1635 0.2458 0.5034; 0.9996 0.1658 0.7507; 0.1637 0.4117 0.7528; 0.0067 0.5034 0.9947; 0.1595 0.7562 0.9943; 0.0025 0.6724 0.2548; 0.1616 0.9242 0.2531; 0.9963 0.5002 0.5075; 0.1596 0.7585 0.5074; 0.9997 0.6688 0.7501; 0.1653 0.9209 0.7520; 0.3319 0.0001 0.9991; 0.5010 0.2487 0.9998; 0.3318 0.1682 0.2510; 0.5011 0.4031 0.2484; 0.5021 0.2428 0.5038; 0.3342 0.1619 0.7517; 0.3328 0.4918 0.0009; 0.4984 0.7567 0.9897; 0.5028 0.9285 0.2555; 0.5046 0.7581 0.5104; 0.4978 0.9202 0.7519; 0.8328 0.2440 0.9943; 0.6661 0.1590 0.2526; 0.6697 0.9980 0.5037; 0.8333 0.2456 0.5055; 0.6650 0.1656 0.7519; 0.8361 0.4166 0.7567; 0.6610 0.4976 0.9893; 0.8418 0.7542 0.9952; 0.8355 0.9239 0.2530; 0.6728 0.4990 0.5117; 0.8365 0.7530 0.5066; 0.6716 0.6700 0.7543; 0.8365 0.9181 0.7527", "Mg": "0.3317 0.0021 0.4970; 0.5008 0.4096 0.7488; 0.3305 0.6690 0.7537; 0.6674 0.0001 0.9938", "Hf": "0.3276 0.6712 0.2262; 0.3315 0.4964 0.4920; 0.8372 0.4126 0.2361; 0.6690 0.6724 0.2393", "N": "0.9992 0.0028 0.1958; 0.1616 0.2475 0.1945; 0.9977 0.1650 0.4476; 0.1489 0.4106 0.4435; 0.9989 0.0032 0.6975; 0.1644 0.2479 0.6990; 0.9997 0.1658 0.9459; 0.1663 0.4139 0.9496; 0.0134 0.5087 0.1927; 0.1523 0.7614 0.1928; 0.9988 0.6643 0.4493; 0.1516 0.9135 0.4434; 0.9998 0.4991 0.7025; 0.1537 0.7582 0.6996; 0.0013 0.6656 0.9455; 0.1650 0.9191 0.9494; 0.3313 0.0025 0.2009; 0.5026 0.2430 0.1974; 0.3311 0.1840 0.4420; 0.5169 0.4113 0.4472; 0.3302 0.9991 0.7079; 0.4994 0.2341 0.6942; 0.3323 0.1678 0.9501; 0.4967 0.4157 0.9609; 0.3323 0.4848 0.2100; 0.5005 0.7670 0.1903; 0.3330 0.6789 0.4463; 0.5131 0.9130 0.4472; 0.3194 0.4933 0.6944; 0.5129 0.7543 0.7025; 0.3299 0.6631 0.9799; 0.4871 0.9138 0.9446; 0.6697 0.9993 0.2069; 0.8345 0.2370 0.1938; 0.6704 0.1651 0.4486; 0.8342 0.4158 0.4486; 0.6705 0.9998 0.7015; 0.8346 0.2524 0.7000; 0.6666 0.1795 0.9435; 0.8369 0.4175 0.9598; 0.6560 0.4949 0.1905; 0.8464 0.7572 0.1945; 0.6692 0.6650 0.4505; 0.8351 0.9151 0.4495; 0.6811 0.5064 0.7046; 0.8350 0.7508 0.7001; 0.6688 0.6682 0.9581; 0.8476 0.9114 0.9441"}}, "run_times": ["one phase's search with PET-MAD, and its r²SCAN+rVV10 relaxations in our DFT code, 2 runs (96 atoms): 154 to 206 s each on 8 vCPUs (AMD EPYC).", "one phase's r²SCAN+rVV10 relaxations in our DFT code as a clamped film, with starts and steps from PET-MAD (96 atoms): 376 s on 8 vCPUs (Intel Xeon).", "one route's r²SCAN+rVV10 relaxations and elastic bands in our DFT code, with starts and steps from PET-MAD (96 atoms): 702 s on 8 vCPUs (AMD EPYC 9755).", "r²SCAN+rVV10 single points in our DFT code, with a search for lower electronic states and Bader charges (96 atoms): 549 s on 8 vCPUs (AMD EPYC 9755).", "the phases, bands and saddle relaxed again in r²SCAN, in our DFT code, with steps from PET-MAD (96 atoms): 552 s on 8 vCPUs (AMD EPYC 9755).", "r²SCAN single points in our DFT code, with a search for lower electronic states (96 atoms): 197 s on 8 vCPUs (AMD EPYC 9755).", "the phases, bands and saddle relaxed again in PBEsol, in our DFT code, with steps from PET-MAD (96 atoms): 274 s on 8 vCPUs (AMD EPYC 9755).", "PBEsol single points in our DFT code, with a search for lower electronic states (96 atoms): 43 s on 8 vCPUs (AMD EPYC 9755).", "the phases, bands and saddle relaxed again in LDA, in our DFT code, with steps from PET-MAD (96 atoms): 261 s on 8 vCPUs (AMD EPYC 9755).", "LDA single points in our DFT code, with a search for lower electronic states (96 atoms): 53 s on 8 vCPUs (AMD EPYC 9755).", "HSE06 single points in our DFT code, with a search for lower electronic states (96 atoms): 25 s on one H100."]}